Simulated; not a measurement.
{"formula": "Fe2TaTe3", "space_group": "P2_1/m", "property": "Bader charges", "method": {"name": "r²SCAN+rVV10, with Bader's analysis of the density", "program": "our DFT code", "known_error": "In our tests on over 100 crystals, our DFT code's and VASP's mean charges of an element differed by 0.01 e in the median, and by about 0.3 e at most, in perchlorates, where our DFT code's match a calculation with all the electrons."}, "notes": ["Sites are numbered by element in the order of the structure's list, and are given only where an element's atoms differ by 0.05 e or more.", "A Bader charge is not an oxidation state: in a salt it's usually smaller, and in an alloy it also counts how the atoms share the space.", "Our own script averages the atoms' charges, and gives any maximum of the density on a bond between two like atoms of a non-metal or metalloid to those atoms.", "Electrons between the atoms, as in an electride, count as an atom's unless the density has a maximum there.", "The values leave out spin–orbit coupling.", "The remaining notes are on the crystal's structure and ground state.", "r²SCAN+rVV10 can give a metal moments that are too large, or that the real one lacks, and can choose the wrong order.", "r²SCAN puts the magnetic metals Cr, Fe and Co too low in energy beside many of their compounds, so this crystal's energy above the hull may be too high."], "caution": "The crystal's structure or ground state is in some doubt; see the notes after the results.", "structure": {"cell": {"a": 7.886, "b": 3.675, "c": 10.382, "beta": 107.92}, "sites": [["Fe", "2e", 0.0353, 0.25, 0.4408], ["Fe", "2e", 0.5908, 0.25, 0.0869], ["Ta", "2e", 0.2351, 0.25, 0.7098], ["Te", "2e", 0.5962, 0.25, 0.834], ["Te", "2e", 0.7116, 0.25, 0.4883], ["Te", "2e", 0.9409, 0.25, 0.173]], "relaxed_in": "r²SCAN+rVV10", "starting_structure": "a guess, made by putting other elements into another crystal's structure, and relaxing or resizing it with learned potentials"}, "values": {"mean_charges_e": {"Fe": 0.22, "Ta": 1.2, "Te": -0.55}, "charges_of_unlike_sites_e": {"Fe1": 0.16, "Fe2": 0.29, "Te1": -0.52, "Te2": -0.54, "Te3": -0.58}, "mean_basin_volumes_Å3": {"Fe": 13.0, "Ta": 15.4, "Te": 33.9}}, "ground_state": {"method": "r²SCAN+rVV10", "program": "our DFT code", "energy_above_hull_meV_per_atom": 21, "magnetic_order": "ferrimagnetic", "kind_of_order_is_decided_in_this_method": false}, "notes_on_the_results": {"notes": ["The remaining notes are on the crystal's structure and ground state.", "The magnetic order is undecided, since the lowest states are too close to rank with confidence."]}, "run_times": {"this_property": ["Our DFT code, r²SCAN+rVV10 single point with Bader charges (12 atoms, 336 k-points, spin-polarised): 1.7 min on 16 vCPUs (AMD EPYC)."]}}